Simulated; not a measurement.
{"property": "capture of carriers at a defect's level", "host": "wurtzite AlN", "formula": "AlN", "space_group": "P6_3mc", "defect": "C on a site of N next to an interstitial H", "symbol": "C_N–H_i", "level": "(+3/+2)", "method": "Every value is calculated by DFT, and not measured, in our plane-wave PAW DFT code. Each is under its method's name: the screened hybrid HSE06; DD-r²SCAN, which is r²SCAN with a share of 1/ε∞ = 0.236 of unscreened exact exchange; the middle-range hybrid HISS; or plain r²SCAN, whose gap is too narrow. The cell has 160 sites, on r²SCAN's lattice, with one mean-value k-point and smooth cutoffs centred on 480 eV (HSE06 and HISS) and 510 eV (DD-r²SCAN and r²SCAN). Each charge's start came from a search of many sites, shapes and spins in r²SCAN and HSE06, on an earlier build. HSE06 relaxed those starts. To find two states that a downhill path joins, one charge's structure is then given the other charge and relaxed. Each method relaxed both states at those spins, and followed each along the line through the minima, with closed shells kept unpolarised. Lower electronic states were searched for at both minima's structures, and not at the other points. The points take a looser SCF tolerance than the default, which moved a test's energy by under 0.2 meV. Where the carrier leaves its orbital on the defect, the difference of the two curves is extended as a straight line. Levels have Kumagai and Oba's correction (Phys. Rev. B 89, 195205), and count from that method's own band edges. The ions beyond the cell are added, as a second vibration that a point charge displaces, to the relaxation energies, Huang–Rhys factors, light, barriers and cross-sections. Cross-sections follow Alkauskas, Yan and Van de Walle (Phys. Rev. B 90, 075202), on each method's anharmonic curves. All take HSE06's electron–phonon coupling with the bands within 26 meV of the edge, uncorrected for the cell's charge, and a point charge's Sommerfeld factor at HSE06's harmonic mean mass. That analysis is by our own code. There is no spin–orbit coupling, dispersion term, vibrational entropy or narrowing of the gap by vibrations.", "lab_check": {"result": "This kind missed most of the marks that were set before it was compared with measurements. Only its levels passed. The figures are HSE06's, mostly for Si, Ge and GaN, and no gate oxide or silicon nitride was checked.", "levels": "Passed in HSE06 and DD-r²SCAN, and missed in the other two. 55 of 57 were found, and missed by 0.13 eV on average (10% of the gap), and by up to 0.67. DD-r²SCAN's missed by 0.13, HISS's by 0.18 and r²SCAN's by 0.28. Differences within a host missed by 0.14 eV, which is 90% of their mean size, though those over 0.2 eV had the right sign in 93% of pairs. The only three in oxides (Ga₂O₃ and ZnO) were all about 0.4 eV too shallow (34 to 71% of their depth). HSE06's gaps of GaN and AlN are 8% too narrow, and the other hybrids' 5 to 16% too wide. Oxides' gaps may be further off.", "relaxation_energies": "Missed. 20 were too large by 0.17 eV on average (53% of the measured mean), as an offset and not a factor, and the other hybrids' were larger still. In GaN about 0.07 eV of that comes from how the measured ones are defined. Changes within a host were good to 28%, and those over 0.1 eV had the right sign in 96% of pairs. Ten phonon energies were 37% too low, largely as they leave out the ions beyond the cell.", "light": "Missed. All 16 energies were too low, by 0.45 eV on average (17%; DD-r²SCAN's missed by 12% and HISS's by 11%) and by up to 1.3 in ZnO, though changes over 0.2 eV within a host all had the right sign. Ten widths in GaN were within 11% on average, but their order was unreliable.", "cross_sections": "Missed badly. 30 of 44 got a value. The 16 that release under three times their relaxation energy were off by a median factor of 10, and by up to 10⁵. The other 14 were off by a median factor of about 6,000, and by up to 10¹⁰ or more, nearly all too low, as were all 7 at attractive centres.", "barriers": "Missed. The cross-sections' own had a value for only 11, which missed by 0.02 eV on average, or as much as their size. Of the 16 classical barriers on the curves, 8 were under 0.1 eV, and the rest were 0.12 to 2.3 eV. So a high barrier or a small cross-section here doesn't show that the real capture is slow."}, "known_error": "A random sample, of 69 levels of 25 defects, was repeated in HSE06 in a cell about twice as large, at one k-point. In gaps over 2 eV the levels moved by 0.3% of the gap on average, the relaxation energies by 1.5% of their mean and the barriers by 5% of theirs. In narrower gaps those were 1.3%, 7% and 27%, the last mostly in a few cases. Cross-sections typically moved under twofold, but at worst by over 10⁵ (in Ge). By the later, fuller set of those repeats, about one in nine distances between the minima, and one in seven Huang–Rhys factors, moved by 10% or more. Searching 26 crossings in all coordinates changed their barriers by about 20% of their mean, and lowered 5 by over 0.1 eV. In a small cell, VASP's HSE06 repeated 172 sums of the two relaxation energies to 0.3% of their mean in the wider gaps, and to 0.5% in the narrower. In one more it ended in another electronic state, and was 55% higher. A barrier that rests on an extended curve is rough. Searching 61 defects again, with three times the random moves, found a lower state at 7 of their 183 stable charges (4%).", "definitions": "Q is the mass-weighted distance along the straight line from the higher charge's minimum (x = 0) to the lower's (x = 1). A charge's relaxation energy is its energy at the other's structure above its own minimum. Its phonon energy is from the cell's curvature along Q about that minimum, and its Huang–Rhys factor counts the phonons in its relaxation. A barrier on the curves is the least classical energy at which the two states meet, with the carrier at its band's edge. Tunnelling or a crossing off the line can make a real activation energy far lower, and a repulsive centre's field adds to it. Marcus's is (released − λ)²/4λ, for the mean relaxation energy λ, where the two are within twofold. A capture is inverted if it releases more than the final charge's relaxation energy. Light's energies are vertical ones, between the level and that band's edge. They're given where they lie in the gap and both charges keep the carrier on the defect, and don't show that it glows. A width is at half height, for a Gaussian. It takes one vibration along the line for all those in the cell, and so is narrower than they would give wherever soft and stiff ones both take part. A cross-section is for direct capture by many phonons alone, into one final structure, and is the coefficient over √(3kT/m), with the density-of-states mass. It leaves out capture through excited or hydrogen-like states, other vibrations, Auger capture and light, so a real one can be far larger. The carrier is taken to be in its band, though many oxides trap holes by themselves. A host's atom between the sites, with an empty site beside it, has sometimes just swung aside by about 1 Å, with its bonds whole. A small v is a vacancy.", "notes_with_values_in_HSE06_unless_they_name_another_method": ["Some of these results are doubtful; see the notes after them."], "band_gap_eV": {"HSE06": 5.59, "DD-r²SCAN": 6.65, "HISS": 6.62, "r²SCAN": 4.91}, "level_above_valence_band_eV": {"HSE06": 2.56, "DD-r²SCAN": 3.01, "HISS": 3.06, "r²SCAN": 1.95}, "distance_between_the_minima_u½Å": {"HSE06": 2.75, "DD-r²SCAN": 2.75, "HISS": 2.71, "r²SCAN": 2.76}, "longest_move_of_an_atom_Å": {"HSE06": 0.37, "DD-r²SCAN": 0.49, "HISS": 0.4, "r²SCAN": 0.37}, "part_of_each_relaxation_energy_from_ions_beyond_the_cell_eV": 0.2, "states": [{"charge": 3, "net_spin_μB": 1, "structure_in_HSE06": "Those two atoms are 1.10 Å apart. Of the host's other atoms, these have drawn together: Al–Al from 3.07 to 2.56 Å, Al–N from 3.08 to 2.15 Å, Al–Al from 3.07 to 2.57 Å and N–Al from 3.08 to 2.03 Å. Of the host's other atoms, these have drawn apart: Al–N from 1.90 to 3.35 Å.", "relaxation_energy_eV": {"HSE06": 1.41, "DD-r²SCAN": 1.45, "HISS": 1.51, "r²SCAN": 1.37}, "phonon_energy_meV": {"HSE06": 38, "DD-r²SCAN": 42, "HISS": 41, "r²SCAN": 38}, "Huang_Rhys_factor": {"HSE06": 33.0, "DD-r²SCAN": 31.0, "HISS": 33.0, "r²SCAN": 33.0}}, {"charge": 2, "net_spin_μB": 2, "structure_in_HSE06": "One C lies between the sites, with 1 H at 1.10 Å, 1 N at 1.48 Å and 2 Al at 1.93 to 2.15 Å. One H lies between the sites, with 1 C at 1.10 Å, 1 Al at 1.86 Å and 1 N at 2.21 Å. A 4-fold site of N is empty, 1.19 Å from the C and 1.03 Å from the H. Those two atoms are 1.10 Å apart. Of the host's other atoms, these have drawn together: Al–Al from 3.07 to 2.56 Å, Al–N from 3.08 to 2.27 Å, Al–Al from 3.07 to 2.57 Å and N–Al from 3.08 to 2.04 Å. Of the host's other atoms, these have drawn apart: Al–N from 1.90 to 2.92 Å.", "relaxation_energy_eV": {"HSE06": 1.32, "DD-r²SCAN": 1.4, "HISS": 1.46, "r²SCAN": 1.26}, "phonon_energy_meV": {"HSE06": 37, "DD-r²SCAN": 40, "HISS": 40, "r²SCAN": 36}, "Huang_Rhys_factor": {"HSE06": 32.0, "DD-r²SCAN": 32.0, "HISS": 33.0, "r²SCAN": 31.0}}], "electron_capture": {"reaction": "C_N–H_i(+3) + e⁻ → C_N–H_i(+2)", "centre": "attractive", "energy_released_eV": {"HSE06": 3.03, "DD-r²SCAN": 3.64, "HISS": 3.55, "r²SCAN": 2.96}, "barrier_rests_on_an_extended_curve_in": "DD-r²SCAN and HISS", "barrier_on_the_curves_eV": {"HSE06": "not found, as the level stops moving", "DD-r²SCAN": "1.2 to over 2.5, by where the extension begins", "r²SCAN": "not found, as the level stops moving"}, "Marcus's_barrier_eV": {"HSE06": 0.51, "DD-r²SCAN": 0.86, "HISS": 0.72, "r²SCAN": 0.51}, "emitted_light_eV": {"HSE06": 1.71, "DD-r²SCAN": 2.24, "HISS": 2.1, "r²SCAN": 1.7}, "its_width_at_0_K_eV": {"HSE06": 0.51, "DD-r²SCAN": 0.55, "HISS": 0.57, "r²SCAN": 0.51}, "absorbed_light_that_frees_the_carrier_eV": {"HSE06": 4.44, "DD-r²SCAN": 5.09, "HISS": 5.06, "r²SCAN": 4.33}, "doubts_on_the_cross_section": "An attractive centre often captures much faster through its hydrogen-like states.", "direct_multiphonon_cross_section_at_300_K_cm²": {"HISS": 1.6e-21}, "in_HSE06": {"coupling_eV_per_u½Å": 0.041, "coupling_taken_at": "C_N–H_i(+2)", "Sommerfeld_factor_at_300_K": 33.0}}, "hole_capture": {"reaction": "C_N–H_i(+2) + h⁺ → C_N–H_i(+3)", "centre": "repulsive", "energy_released_eV": {"HSE06": 2.56, "DD-r²SCAN": 3.01, "HISS": 3.06, "r²SCAN": 1.95}, "barrier_rests_on_an_extended_curve_in": "HSE06", "barrier_on_the_curves_eV": {"r²SCAN": 0.07}, "Marcus's_barrier_eV": {"HSE06": 0.26, "DD-r²SCAN": 0.44, "HISS": 0.42, "r²SCAN": 0.08}, "emitted_light_eV": {"HSE06": 1.16, "DD-r²SCAN": 1.56, "HISS": 1.56, "r²SCAN": 0.58}, "its_width_at_0_K_eV": {"HSE06": 0.59, "DD-r²SCAN": 0.58, "HISS": 0.61}, "absorbed_light_that_frees_the_carrier_eV": {"HSE06": 3.88, "DD-r²SCAN": 4.41, "HISS": 4.52, "r²SCAN": 3.21}, "doubts_on_the_cross_section": "A point charge overstates the repulsion of so heavy or weakly screened a carrier.", "direct_multiphonon_cross_section_at_300_K_cm²": {"HSE06": 5.2e-24, "HISS": "under 1e-24", "r²SCAN": 6.3e-22}, "in_HSE06": {"coupling_eV_per_u½Å": 0.0065, "coupling_taken_at": "C_N–H_i(+3)", "Sommerfeld_factor_at_300_K": 4.3e-06, "coefficient_at_300_K_cm³_per_s": 4.9e-17, "cross_section_cm²": {"150 K": "under 1e-24", "450 K": 9.3e-23}, "its_activation_energy_near_300_K_eV": 0.19}}, "agreement_between_methods": {"the_level_lies": {"in the gap's lower half": "HSE06, DD-r²SCAN, HISS and r²SCAN"}, "the_electron's_capture_is": {"inverted": "HSE06, DD-r²SCAN, HISS and r²SCAN"}, "the_hole's_capture_is": {"inverted": "HSE06, DD-r²SCAN, HISS and r²SCAN"}, "range_of_λ_among_the_hybrids_as_percent_of_its_mean": 8}, "atoms_in_HSE06": {"orbital_that_takes_the_carrier": "By Löwdin's projections at x = 0.5 and one k-point, which can make like atoms differ, it has 26% on Al3 (mostly p), 23% on Al4 (mostly p), 8% on C1 (mostly s), 5% on N5 (mostly p) and 5% on N1 (mostly p), and 4% on the half of the atoms that is furthest from the defect.", "bonds_and_near_distances_that_change_most_Å_from_+3_to_+2": ["Al3–Al4 3.53 → 3.18", "Al2–H1 2.016 → 1.862", "Al2–C1 2.294 → 2.147", "Al6–N7 2.152 → 2.274", "Al5–N1 2.028 → 1.956", "N3–Al3 1.808 → 1.875", "Al4–N4 1.819 → 1.876"], "columns": "atom | place at x = 0, in Å from the defect's middle | move to x = 1, in Å | moments at x = 0 and 1, in μB | Bader charges likewise", "nearest_atoms": ["C1 | -0.20 0.50 0.12 | 0.02 0.27 -0.26 | 0.49 0.60 | -0.62 -0.56", "H1 | 0.20 -0.50 -0.12 | -0.20 0.19 -0.11 | 0.04 0.08 | -0.10 -0.14", "N1 | -0.18 1.40 -1.06 | 0.02 0.19 -0.30 | 0.11 0.15 | -1.87 -1.94", "Al1 | -0.17 1.98 1.44 | 0.01 -0.01 -0.06 | 0.04 0.07 | 2.47 2.46", "Al2 | -0.16 -0.14 -2.08 | 0.01 0.02 -0.01 | 0.02 0.03 | 2.48 2.49", "Al3 | 1.67 -1.04 1.42 | -0.22 0.03 0.00 | 0.03 0.25 | 2.44 2.12", "N2 | 1.46 -1.00 -1.90 | 0.00 0.00 -0.01 | 0.00 0.01 | -2.46 -2.47", "Al4 | -1.86 -0.94 1.33 | 0.13 -0.05 0.06 | 0.06 0.25 | 2.43 2.13", "Al5 | 1.44 2.62 -1.04 | 0.01 0.05 -0.05 | 0.03 0.03 | 2.48 2.48", "N3 | 2.98 -0.01 0.70 | -0.07 -0.03 0.03 | 0.02 0.03 | -2.47 -2.47", "N4 | -3.28 0.00 0.70 | 0.07 -0.04 0.03 | 0.04 0.03 | -2.47 -2.47", "N5 | 1.40 -0.92 3.22 | 0.02 -0.03 0.06 | 0.00 0.05 | -2.47 -2.50", "N6 | -1.69 -0.91 3.18 | -0.03 -0.04 0.08 | 0.00 0.05 | -2.47 -2.50", "Al6 | -0.15 1.78 -4.39 | 0.00 0.00 0.11 | 0.00 0.01 | 2.47 2.47", "N7 | -0.15 1.74 -6.54 | 0.00 0.00 -0.01 | 0.00 0.00 | -2.51 -2.50"]}, "curves_in_HSE06": {"columns": "x | Q in u½Å | the cell's energy in eV above its own minimum, of C_N–H_i(+3) | of C_N–H_i(+2). Brackets mark a point that the curve leaves out, as one charge's electrons are changing their state there or before it, and a dash one that wasn't obtained.", "points": ["-1.34 | -3.68 | 2.606 | –", "-0.99 | -2.73 | 1.408 | –", "-0.66 | -1.82 | 0.609 | (2.108)", "-0.33 | -0.91 | 0.149 | (1.652)", "0.00 | 0.00 | 0.000 | 1.119", "0.25 | 0.69 | 0.081 | 0.667", "0.50 | 1.38 | 0.317 | 0.304", "0.75 | 2.07 | 0.696 | 0.077", "1.00 | 2.75 | 1.207 | 0.000", "1.34 | 3.69 | 2.088 | 0.143", "1.69 | 4.66 | (3.062) | 0.600", "2.06 | 5.67 | – | 1.398", "2.45 | 6.74 | – | 2.596"]}, "host_crystal": {"primitive_cell_Å": ["3.1071 0.0000 0.0000", "-1.5536 2.6908 0.0000", "0.0000 0.0000 4.9789"], "supercell_matrix": [[-4, 0, 0], [1, -2, 2], [2, 5, 0]], "nearest_image_Å": 12.4, "means_over_directions_in_r²SCAN": {"optical_permittivity": 4.24, "static_permittivity": 8.23, "mean_longitudinal_optical_phonon_meV": 113}, "masses_of_one_band_and_valley_in_HSE06": {"electron": {"density_of_states": 0.3, "harmonic_mean": 0.3}, "hole": {"density_of_states": 1.6, "harmonic_mean": 0.64}}}, "notes_on_the_results": {"notes_with_values_in_HSE06_unless_they_name_another_method": ["C_N–H_i(+3) is never the lowest charge (a negative U), by at least 0.34 eV: +4 and +1 are equal at 0.17 eV from the valence band's edge.", "This C_N–H_i(+2) lies 2.34 eV above the lowest that was found at that charge, and so is metastable. The level between the two charges' lowest states is at 0.22 eV from the valence band's edge.", "In C_N–H_i(+2), C has left its site.", "C_N–H_i(+2) is never the lowest charge (a negative U), by at least 0.40 eV: +4 and +1 are equal at 0.17 eV from the valence band's edge.", "At the other charge's structure C_N–H_i(+2) has a lower electronic state than the one whose values are given: by 1.87 eV in HSE06 (net spin 0 μB), 1.77 eV in HISS (net spin 0 μB) and 1.80 eV in r²SCAN (net spin 0 μB).", "In the search for starts this pair at +2 lay above its separated parts at every Fermi level, so there it isn't bound, and would last only while they can't move.", "In HSE06, DD-r²SCAN, HISS and r²SCAN the charge correction of C_N–H_i(+3) is large or fits poorly, so the level is less sure.", "In HSE06 and r²SCAN the level stops moving along the line before it reaches the conduction band. An excited state, which an extended curve may follow, or other motions could still take it there, so this doesn't show that electrons are captured slowly.", "In DD-r²SCAN an atom ended over 0.25 Å from its start, so the values are for another structure than HSE06's.", "In DD-r²SCAN the range of the electron's barrier includes an extension from a point at which two orbitals seem to mix, which tends to be too high."]}, "run_times": ["HSE06 relaxation and search for lower electronic states in our DFT code, 4 runs (161 atoms): 20 to 28 s each on one H100.", "HSE06 in our DFT code: both charges' relaxations, the points of both curves, and the searches for lower electronic states (161 atoms): 144 s on one H100.", "HSE06 relaxation of the perfect supercell, and band edges in the primitive cell, in our DFT code (160 atoms): 16 s on one H200.", "HSE06 electron–phonon couplings with the band edges in our DFT code (161 atoms): 94 s on one H100.", "DD-r²SCAN in our DFT code: both charges' relaxations, the points of both curves, and the searches for lower electronic states (161 atoms): 194 s on one H100.", "DD-r²SCAN relaxation of the perfect supercell, and band edges in the primitive cell, in our DFT code (160 atoms): 17 s on one H200.", "HISS in our DFT code: both charges' relaxations, the points of both curves, and the searches for lower electronic states (161 atoms): 247 s on one H100.", "HISS relaxation of the perfect supercell, and band edges in the primitive cell, in our DFT code (160 atoms): 34 s on one H200.", "r²SCAN in our DFT code: both charges' relaxations, the points of both curves, and the searches for lower electronic states (161 atoms): 589 s on 32 vCPUs (AMD EPYC 9755).", "r²SCAN relaxation of the perfect supercell, and band edges in the primitive cell, in our DFT code (160 atoms): 12 s on one H200."]}